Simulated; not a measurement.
{"series": "Guests as interstitials at the (112)[1-10] symmetric tilt boundary of MoSi2 (C11b)", "what_changes": "the guest", "about": "These values are gathered from the members' own records, and the series may have further members that aren't given here. A pair of members is compared in the methods that have both. The methods disagree on it if two put it in opposite orders, each by more than any stated margin, and it's otherwise too close to tell if one is within that margin. Signs are counted likewise. A percentage is null where the mean size is within the margin. Agreement between methods doesn't show that they're right.", "quantities": [{"quantity": "segregation energy, in eV: the guest's lowest form at the boundary less its lowest in the bulk, so negative where it's bound", "methods_and_checks": ["r²SCAN relaxations, from a learned potential's search, with the other methods as single points on those structures, scaled to their own lattices. They're at 0 K, with one guest in a small periodic cell. A guest is kept to its named sort of site, in the bulk too, though it may prefer another. In our tests on 6 cases in conducting compounds, twice the area moved the lowest segregation energy by 0.03 eV on average (3% of the mean size, and at most 0.05 eV), and the change in the work of separation by 0.02 eV on average (2% of the mean size, and at most 0.03 eV). Harder searches on other potentials found a form over 0.05 eV lower, in the bulk or at the boundary, in 1 of 20 random cases, and on the faces in 1 of 20. The wider cells were of NiAl, RuAl and TiN, the searches were in those, ZrN and TaN, and neither had a silicide or an antisite. An added guest in a conducting compound has many forms. The perfect crystal's energy, from which a segregation energy counts, is corrected to a cell of 432 sites, by a method's own change there, or else by that of r²SCAN (or RPBE, for RPBE+D4). In MoSi2 and WSi2 a defect's energy can converge slowly with the cell's size. So a weak binding's sign may differ at a lower coverage. Too few measurements could be compared to pass or fail our segregation energies in conducting compounds. Against the only one, a loosely measured free energy in NiAl, r²SCAN bound the guest too strongly, by 438% of the measured size."], "members": [{"member": "H as an interstitial", "r²SCAN": -0.9, "PBEsol": -0.92, "RPBE": -0.85}, {"member": "B as an interstitial", "r²SCAN": -1.34, "PBEsol": -1.48, "RPBE": -1.37}, {"member": "N as an interstitial", "r²SCAN": -1.55, "PBEsol": -1.21, "RPBE": -1.2}, {"member": "O as an interstitial", "r²SCAN": -1.94, "PBEsol": -1.81, "RPBE": -1.76}, {"member": "F as an interstitial", "r²SCAN": -3.07, "PBEsol": -3.21, "RPBE": -3.01}], "agreement": {"margin": 0.05, "all methods": {"on_each_member's_sign": {"agree": 5, "disagree": 0}, "on_each_pair's_order": {"agree": 9, "disagree": 1}}, "PBEsol against r²SCAN": {"on_each_member's_sign": {"agree": 5, "disagree": 0}, "on_each_pair's_order": {"agree": 9, "disagree": 1}, "mean_difference": 0.034, "mean_absolute_difference_as_percent_of_the_mean_size": 8.7, "mean_absolute_difference_in_changes_between_members_as_percent_of_their_mean_size": 24.9}, "RPBE against r²SCAN": {"on_each_member's_sign": {"agree": 5, "disagree": 0}, "on_each_pair's_order": {"agree": 9, "disagree": 1}, "mean_difference": 0.122, "mean_absolute_difference_as_percent_of_the_mean_size": 7.6, "mean_absolute_difference_in_changes_between_members_as_percent_of_their_mean_size": 18.0}}}, {"quantity": "change in the ideal work of separation, in eV for each guest, when the boundary is parted into two free faces, with the guest in its lowest form on or just under either face", "methods_and_checks": ["r²SCAN relaxations, from a learned potential's search, with the other methods as single points on those structures, scaled to their own lattices. They're at 0 K, with one guest in a small periodic cell. A guest is kept to its named sort of site, in the bulk too, though it may prefer another. In our tests on 6 cases in conducting compounds, twice the area moved the lowest segregation energy by 0.03 eV on average (3% of the mean size, and at most 0.05 eV), and the change in the work of separation by 0.02 eV on average (2% of the mean size, and at most 0.03 eV). Harder searches on other potentials found a form over 0.05 eV lower, in the bulk or at the boundary, in 1 of 20 random cases, and on the faces in 1 of 20. The wider cells were of NiAl, RuAl and TiN, the searches were in those, ZrN and TaN, and neither had a silicide or an antisite. An added guest in a conducting compound has many forms. Too few measurements could be compared to pass or fail our changes to cohesion in conducting compounds. r²SCAN had the right sign for 0 of 2 guests that mechanical tests find to strengthen NiAl's boundaries, or for 2 of 2 with the guest left where the cut finds it. No other compound was checked."], "members": [{"member": "H as an interstitial", "r²SCAN": -0.52, "PBEsol": -0.43, "RPBE": -0.47}, {"member": "B as an interstitial", "r²SCAN": -0.67, "PBEsol": -0.54, "RPBE": -0.54}, {"member": "N as an interstitial", "r²SCAN": -1.76, "PBEsol": -1.87, "RPBE": -1.99}, {"member": "O as an interstitial", "r²SCAN": -2.63, "PBEsol": -2.55, "RPBE": -2.69}, {"member": "F as an interstitial", "note": "In a form that counts on the faces, the pushed Si atom lies 4.0 Å from the guest. So they're nearly two separate defects, which may gain more by parting further than was allowed.", "r²SCAN": -3.09, "PBEsol": -3.17, "RPBE": -3.3}], "agreement": {"margin": 0.05, "all methods": {"on_each_member's_sign": {"agree": 5, "disagree": 0}, "on_each_pair's_order": {"agree": 10, "disagree": 0}}, "PBEsol against r²SCAN": {"on_each_member's_sign": {"agree": 5, "disagree": 0}, "on_each_pair's_order": {"agree": 10, "disagree": 0}, "mean_difference": 0.022, "mean_absolute_difference_as_percent_of_the_mean_size": 5.7, "mean_absolute_difference_in_changes_between_members_as_percent_of_their_mean_size": 9.2}, "RPBE against r²SCAN": {"on_each_member's_sign": {"agree": 5, "disagree": 0}, "on_each_pair's_order": {"agree": 10, "disagree": 0}, "mean_difference": -0.064, "mean_absolute_difference_as_percent_of_the_mean_size": 7.8, "mean_absolute_difference_in_changes_between_members_as_percent_of_their_mean_size": 13.8}}}]}